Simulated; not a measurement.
{"material": "amorphous Ta₀.₈Hf₀.₂O₂.₀₆N₀.₂₃ on GaN", "family": "amorphous insulators on GaN and silicon carbide", "design": {"channel": "GaN", "host": "Ta", "guest": "Hf", "share": 0.2, "nitrogen": 0.1}, "what": "one periodic stack of amorphous Ta₀.₈Hf₀.₂O₂.₀₆N₀.₂₃ and GaN(0001), with two interfaces", "formula": "Ga120Hf6Ta24H18N128O69", "method": "Quenched from the melt with the learned potential PET-MAD, and partly relaxed in r²SCAN with the channel's inner planes held. The barriers use this stack's line-up, HSE06 edges for the channel, and dielectric-dependent PBE0 edges for the vibrating glass. The channel is two mirrored halves, whose backs are capped with hydrogen and face each other across a gap.", "check_against_measurements": {"summary": "Barriers for holes were compared with 18 photoemission values from three groups, mostly of simple oxides on GaN. A change of insulator within one group's values was 0.63 eV off, against 1.03 eV for predicting no change, but among the metal oxides alone it was hardly better than predicting no change. Barriers for electrons failed the same check (1.6 eV off, no better than no change), and oxynitrides, the interface's own dipole and the other properties are unchecked.", "properties": {"barrier for holes": {"bar": "missed, with an error in a change of 0.63 eV, where 0.5 was allowed and predicting no change gives 1.03", "least_change_taken_as_resolved": "0.65 eV"}}, "failed": {"barrier for electrons": "an error in a change of 1.63 eV, against a bar of 0.50 and 1.60 for predicting no change"}}, "known_limit": "Against 12 measured cases on GaN and SiC, ten of this method's conduction edges were within about 0.8 eV, as often high as low. MgO's was about 3 eV too low, and that of an oxide of Al and Ti 1.5 eV too high. So a change in the barrier for electrons between insulators was no better than predicting none.", "caveats": ["By our own rule, a cell is partly crystallised if its cations' strongest Bragg peak is over half a perfect crystal's. Glassy ones have 0.15 to 0.4 of it, and some lie between.", "The hybrid's gaps of these glasses can miss those of real films by about 2 eV either way. Silica's is 9.9 eV against a measured 8.9 (Afanas'ev and Stesmans, 2000), and MgO's barriers on GaN are 2.3 eV for holes and 0.1 for electrons, against a measured 1.2 and 2.8 (Supardan and colleagues, 2019)."], "against_photoemission": "This very pair wasn't compared. In the check's Ta₂O₅ on GaN, the insulator's conduction edge over the channel's valence edge is 0.78 eV above one group's measured value, and the barrier for holes is 0.44 eV above one group's measured value. Nitrogen moves the valence edge, and this design may miss by another amount.", "quench_ps": 13.8, "partly_crystallised": false, "strongest_bragg_peak_of_the_cations": 0.341, "barriers_ev": {"electrons": 1.518, "holes": 0.389}, "r2scan_gap_at_one_k_point_ev": 1.591, "largest_force_left_ev_angstrom": 0.333, "structure_from_learned_potential": {"lattice_angstrom": [[9.567, 5.524, 0.0], [-9.567, 5.524, 0.0], [0.0, 0.0, 44.958]], "sites_fractional": [["Ga", 0.9967, 0.4994, 0.6225], ["Ga", 0.164, 0.837, 0.6231], ["Ga", 0.9964, 0.0007, 0.6226], ["Ga", 0.1666, 0.3394, 0.6268], ["Ga", 0.336, 0.6708, 0.6225], ["Ga", 0.3357, 0.1722, 0.6264], ["Ga", 0.4969, 0.5023, 0.6238], ["Ga", 0.6646, 0.8395, 0.6238], ["Ga", 0.4906, 0.9976, 0.6209], ["Ga", 0.6644, 0.3366, 0.6242], ["Ga", 0.8336, 0.6671, 0.6229], ["Ga", 0.8301, 0.1699, 0.6229], ["N", 0.166, 0.6692, 0.6108], ["N", 0.328, 0.0044, 0.6089], ["N", 0.1674, 0.1719, 0.6123], ["N", 0.3306, 0.5008, 0.6095], ["N", 0.4979, 0.8355, 0.6079], ["N", 0.4986, 0.3368, 0.6098], ["N", 0.665, 0.6705, 0.6111], ["N", 0.8316, 0.0041, 0.6091], ["N", 0.6605, 0.1679, 0.6096], ["N", 0.8302, 0.4985, 0.6083], ["N", 0.999, 0.8351, 0.6082], ["N", 0.0004, 0.3333, 0.6101], ["Ga", 0.1667, 0.6673, 0.5664], ["Ga", 0.3323, 0.0011, 0.5659], ["Ga", 0.1676, 0.1681, 0.5675], ["Ga", 0.3327, 0.4993, 0.5663], ["Ga", 0.5, 0.8334, 0.5653], ["Ga", 0.4998, 0.3334, 0.5665], ["Ga", 0.6664, 0.6671, 0.5668], ["Ga", 0.833, 0.0004, 0.566], ["Ga", 0.6661, 0.1675, 0.5661], ["Ga", 0.8325, 0.4994, 0.5657], ["Ga", 0.0, 0.8335, 0.5656], ["Ga", 0.0008, 0.333, 0.5665], ["N", 0.0, 0.5, 0.5521], ["N", 0.1667, 0.8333, 0.5521], ["N", 0.0, 0.0, 0.5521], ["N", 0.1667, 0.3333, 0.5521], ["N", 0.3333, 0.6667, 0.5521], ["N", 0.3333, 0.1667, 0.5521], ["N", 0.5, 0.5, 0.5521], ["N", 0.6667, 0.8333, 0.5521], ["N", 0.5, 0.0, 0.5521], ["N", 0.6667, 0.3333, 0.5521], ["N", 0.8333, 0.6667, 0.5521], ["N", 0.8333, 0.1667, 0.5521], ["Ga", 0.0, 0.5, 0.5085], ["Ga", 0.1667, 0.8333, 0.5085], ["Ga", 0.0, 0.0, 0.5085], ["Ga", 0.1667, 0.3333, 0.5085], ["Ga", 0.3333, 0.6667, 0.5085], ["Ga", 0.3333, 0.1667, 0.5085], ["Ga", 0.5, 0.5, 0.5085], ["Ga", 0.6667, 0.8333, 0.5085], ["Ga", 0.5, 0.0, 0.5085], ["Ga", 0.6667, 0.3333, 0.5085], ["Ga", 0.8333, 0.6667, 0.5085], ["Ga", 0.8333, 0.1667, 0.5085], ["N", 0.1667, 0.6667, 0.4943], ["N", 0.3333, 1.0, 0.4943], ["N", 0.1667, 0.1667, 0.4943], ["N", 0.3333, 0.5, 0.4943], ["N", 0.5, 0.8333, 0.4943], ["N", 0.5, 0.3333, 0.4943], ["N", 0.6667, 0.6667, 0.4943], ["N", 0.8333, 1.0, 0.4943], ["N", 0.6667, 0.1667, 0.4943], ["N", 0.8333, 0.5, 0.4943], ["N", 0.0, 0.8333, 0.4943], ["N", 1.0, 0.3333, 0.4943], ["Ga", 0.1667, 0.6667, 0.4508], ["Ga", 0.3333, 1.0, 0.4508], ["Ga", 0.1667, 0.1667, 0.4508], ["Ga", 0.3333, 0.5, 0.4508], ["Ga", 0.5, 0.8333, 0.4508], ["Ga", 0.5, 0.3333, 0.4508], ["Ga", 0.6667, 0.6667, 0.4508], ["Ga", 0.8333, 1.0, 0.4508], ["Ga", 0.6667, 0.1667, 0.4508], ["Ga", 0.8333, 0.5, 0.4508], ["Ga", 0.0, 0.8333, 0.4508], ["Ga", 1.0, 0.3333, 0.4508], ["N", 0.0, 0.5, 0.4365], ["N", 0.1667, 0.8333, 0.4365], ["N", 0.0, 0.0, 0.4365], ["N", 0.1667, 0.3333, 0.4365], ["N", 0.3333, 0.6667, 0.4365], ["N", 0.3333, 0.1667, 0.4365], ["N", 0.5, 0.5, 0.4365], ["N", 0.6667, 0.8333, 0.4365], ["N", 0.5, 0.0, 0.4365], ["N", 0.6667, 0.3333, 0.4365], ["N", 0.8333, 0.6667, 0.4365], ["N", 0.8333, 0.1667, 0.4365], ["Ga", 0.0, 0.5, 0.393], ["Ga", 0.1667, 0.8333, 0.393], ["Ga", 0.0, 0.0, 0.393], ["Ga", 0.1667, 0.3333, 0.393], ["Ga", 0.3333, 0.6667, 0.393], ["Ga", 0.3333, 0.1667, 0.393], ["Ga", 0.5, 0.5, 0.393], ["Ga", 0.6667, 0.8333, 0.393], ["Ga", 0.5, 0.0, 0.393], ["Ga", 0.6667, 0.3333, 0.393], ["Ga", 0.8333, 0.6667, 0.393], ["Ga", 0.8333, 0.1667, 0.393], ["N", 0.1667, 0.6667, 0.3788], ["N", 0.3333, 1.0, 0.3788], ["N", 0.1667, 0.1667, 0.3788], ["N", 0.3333, 0.5, 0.3788], ["N", 0.5, 0.8333, 0.3788], ["N", 0.5, 0.3333, 0.3788], ["N", 0.6667, 0.6667, 0.3788], ["N", 0.8333, 1.0, 0.3788], ["N", 0.6667, 0.1667, 0.3788], ["N", 0.8333, 0.5, 0.3788], ["N", 0.0, 0.8333, 0.3788], ["N", 1.0, 0.3333, 0.3788], ["H", 0.3333, 1.0, 0.3561], ["H", 0.1667, 0.1667, 0.3561], ["H", 0.3333, 0.5, 0.3561], ["H", 0.5, 0.8333, 0.3561], ["H", 0.6667, 0.6667, 0.3561], ["H", 0.6667, 0.1667, 0.3561], ["H", 0.8333, 0.5, 0.3561], ["H", 0.0, 0.8333, 0.3561], ["H", 1.0, 0.3333, 0.3561], ["Ga", 0.0021, 0.4995, 0.9998], ["Ga", 0.1678, 0.8343, 0.0006], ["Ga", 0.0005, 0.9977, 0.0006], ["Ga", 0.1697, 0.3342, 0.0016], ["Ga", 0.3334, 0.664, 0.0009], ["Ga", 0.3351, 0.1649, 0.0011], ["Ga", 0.5022, 0.4981, 0.001], ["Ga", 0.6689, 0.8342, 0.0002], ["Ga", 0.5028, 0.9998, 0.0011], ["Ga", 0.6702, 0.3331, 0.0], ["Ga", 0.8341, 0.6681, 0.0003], ["Ga", 0.8341, 0.1671, 0.0007], ["N", 0.1666, 0.6667, 0.014], ["N", 0.3364, 0.9997, 0.0145], ["N", 0.1671, 0.1653, 0.0144], ["N", 0.3364, 0.4997, 0.0153], ["N", 0.5005, 0.8307, 0.0141], ["N", 0.5027, 0.3298, 0.0149], ["N", 0.667, 0.6675, 0.0145], ["N", 0.8353, 0.001, 0.0144], ["N", 0.6681, 0.1675, 0.015], ["N", 0.8368, 0.5021, 0.0139], ["N", 0.0001, 0.8314, 0.015], ["N", 0.0019, 0.3331, 0.0143], ["Ga", 0.1664, 0.6667, 0.0576], ["Ga", 0.3339, 0.0001, 0.0579], ["Ga", 0.1666, 0.1663, 0.0579], ["Ga", 0.334, 0.5001, 0.0582], ["Ga", 0.5002, 0.8328, 0.0577], ["Ga", 0.5006, 0.3327, 0.058], ["Ga", 0.6668, 0.667, 0.0578], ["Ga", 0.8337, 0.0003, 0.0578], ["Ga", 0.6669, 0.1672, 0.058], ["Ga", 0.834, 0.5005, 0.0575], ["Ga", 0.9999, 0.8329, 0.058], ["Ga", 0.0001, 0.3333, 0.0578], ["N", 0.0, 0.5, 0.072], ["N", 0.1667, 0.8333, 0.072], ["N", 0.0, 0.0, 0.072], ["N", 0.1667, 0.3333, 0.072], ["N", 0.3333, 0.6667, 0.072], ["N", 0.3333, 0.1667, 0.072], ["N", 0.5, 0.5, 0.072], ["N", 0.6667, 0.8333, 0.072], ["N", 0.5, 0.0, 0.072], ["N", 0.6667, 0.3333, 0.072], ["N", 0.8333, 0.6667, 0.072], ["N", 0.8333, 0.1667, 0.072], ["Ga", 0.0, 0.5, 0.1155], ["Ga", 0.1667, 0.8333, 0.1155], ["Ga", 0.0, 0.0, 0.1155], ["Ga", 0.1667, 0.3333, 0.1155], ["Ga", 0.3333, 0.6667, 0.1155], ["Ga", 0.3333, 0.1667, 0.1155], ["Ga", 0.5, 0.5, 0.1155], ["Ga", 0.6667, 0.8333, 0.1155], ["Ga", 0.5, 0.0, 0.1155], ["Ga", 0.6667, 0.3333, 0.1155], ["Ga", 0.8333, 0.6667, 0.1155], ["Ga", 0.8333, 0.1667, 0.1155], ["N", 0.1667, 0.6667, 0.1298], ["N", 0.3333, 1.0, 0.1298], ["N", 0.1667, 0.1667, 0.1298], ["N", 0.3333, 0.5, 0.1298], ["N", 0.5, 0.8333, 0.1298], ["N", 0.5, 0.3333, 0.1298], ["N", 0.6667, 0.6667, 0.1298], ["N", 0.8333, 1.0, 0.1298], ["N", 0.6667, 0.1667, 0.1298], ["N", 0.8333, 0.5, 0.1298], ["N", 0.0, 0.8333, 0.1298], ["N", 1.0, 0.3333, 0.1298], ["Ga", 0.1667, 0.6667, 0.1733], ["Ga", 0.3333, 1.0, 0.1733], ["Ga", 0.1667, 0.1667, 0.1733], ["Ga", 0.3333, 0.5, 0.1733], ["Ga", 0.5, 0.8333, 0.1733], ["Ga", 0.5, 0.3333, 0.1733], ["Ga", 0.6667, 0.6667, 0.1733], ["Ga", 0.8333, 1.0, 0.1733], ["Ga", 0.6667, 0.1667, 0.1733], ["Ga", 0.8333, 0.5, 0.1733], ["Ga", 0.0, 0.8333, 0.1733], ["Ga", 1.0, 0.3333, 0.1733], ["N", 0.0, 0.5, 0.1875], ["N", 0.1667, 0.8333, 0.1875], ["N", 0.0, 0.0, 0.1875], ["N", 0.1667, 0.3333, 0.1875], ["N", 0.3333, 0.6667, 0.1875], ["N", 0.3333, 0.1667, 0.1875], ["N", 0.5, 0.5, 0.1875], ["N", 0.6667, 0.8333, 0.1875], ["N", 0.5, 0.0, 0.1875], ["N", 0.6667, 0.3333, 0.1875], ["N", 0.8333, 0.6667, 0.1875], ["N", 0.8333, 0.1667, 0.1875], ["Ga", 0.0, 0.5, 0.2311], ["Ga", 0.1667, 0.8333, 0.2311], ["Ga", 0.0, 0.0, 0.2311], ["Ga", 0.1667, 0.3333, 0.2311], ["Ga", 0.3333, 0.6667, 0.2311], ["Ga", 0.3333, 0.1667, 0.2311], ["Ga", 0.5, 0.5, 0.2311], ["Ga", 0.6667, 0.8333, 0.2311], ["Ga", 0.5, 0.0, 0.2311], ["Ga", 0.6667, 0.3333, 0.2311], ["Ga", 0.8333, 0.6667, 0.2311], ["Ga", 0.8333, 0.1667, 0.2311], ["N", 0.1667, 0.6667, 0.2453], ["N", 0.3333, 1.0, 0.2453], ["N", 0.1667, 0.1667, 0.2453], ["N", 0.3333, 0.5, 0.2453], ["N", 0.5, 0.8333, 0.2453], ["N", 0.5, 0.3333, 0.2453], ["N", 0.6667, 0.6667, 0.2453], ["N", 0.8333, 1.0, 0.2453], ["N", 0.6667, 0.1667, 0.2453], ["N", 0.8333, 0.5, 0.2453], ["N", 0.0, 0.8333, 0.2453], ["N", 1.0, 0.3333, 0.2453], ["H", 0.3333, 1.0, 0.268], ["H", 0.1667, 0.1667, 0.268], ["H", 0.3333, 0.5, 0.268], ["H", 0.5, 0.8333, 0.268], ["H", 0.6667, 0.6667, 0.268], ["H", 0.6667, 0.1667, 0.268], ["H", 0.8333, 0.5, 0.268], ["H", 0.0, 0.8333, 0.268], ["H", 1.0, 0.3333, 0.268], ["O", 0.8421, 0.3816, 0.72], ["Ta", 0.3381, 0.8313, 0.8949], ["Ta", 0.1767, 0.1363, 0.8308], ["O", 0.6537, 0.419, 0.8254], ["Ta", 0.9026, 0.2024, 0.8162], ["O", 0.7191, 0.0032, 0.718], ["O", 0.5431, 0.1158, 0.8304], ["O", 0.0906, 0.8592, 0.7568], ["N", 0.4385, 0.2616, 0.7305], ["Ta", 0.8374, 0.3325, 0.9308], ["N", 0.2319, 0.9818, 0.8275], ["O", 0.8059, 0.458, 0.9094], ["O", 0.0805, 0.233, 0.8105], ["O", 0.4771, 0.7979, 0.8039], ["O", 0.1699, 0.1603, 0.9151], ["Ta", 0.1768, 0.5058, 0.9335], ["O", 0.0362, 0.5378, 0.7624], ["Ta", 0.5051, 0.3599, 0.6909], ["O", 0.826, 0.6343, 0.766], ["O", 0.667, 0.3692, 0.6659], ["N", 0.3748, 0.1875, 0.6688], ["Ta", 0.3304, 0.01, 0.6889], ["O", 0.3018, 0.4602, 0.9103], ["Ta", 0.5196, 0.1517, 0.7483], ["O", 0.776, 0.0179, 0.8027], ["O", 0.1446, 0.0008, 0.7092], ["O", 0.996, 0.9702, 0.96], ["O", 0.3329, 0.5169, 0.7755], ["O", 0.6854, 0.5006, 0.7103], ["Hf", 0.377, 0.4123, 0.8696], ["O", 0.9391, 0.7038, 0.8204], ["Ta", 0.4898, 0.242, 0.8178], ["O", 0.3222, 0.9143, 0.7253], ["O", 0.1792, 0.296, 0.8625], ["O", 0.8795, 0.2062, 0.7623], ["O", 0.2894, 0.9698, 0.9059], ["Hf", 0.3973, 0.9206, 0.8158], ["O", 0.3689, 0.6713, 0.6629], ["O", 0.4073, 0.0881, 0.7826], ["O", 0.6682, 0.3052, 0.7678], ["O", 0.0069, 0.4736, 0.9579], ["Ta", 0.836, 0.8345, 0.9316], ["Ta", 0.6488, 0.0257, 0.683], ["N", 0.3779, 0.247, 0.8491], ["Ta", 0.1657, 0.9879, 0.9327], ["O", 0.8775, 0.3544, 0.8066], ["Ta", 0.7497, 0.5933, 0.805], ["Ta", 0.8611, 0.5079, 0.6881], ["O", 0.2414, 0.6047, 0.7177], ["O", 0.0116, 0.6752, 0.7102], ["O", 0.7046, 0.6791, 0.9099], ["O", 0.6472, 0.878, 0.6628], ["Ta", 0.4917, 0.6398, 0.8002], ["O", 0.8357, 0.9975, 0.9125], ["Ta", 0.6626, 0.0031, 0.9344], ["Hf", 0.6684, 0.5021, 0.9314], ["N", 0.4978, 0.4607, 0.9604], ["Ta", 0.3405, 0.3341, 0.938], ["O", 0.1761, 0.8675, 0.9607], ["Ta", 0.374, 0.377, 0.7599], ["Hf", 0.1649, 0.7172, 0.7412], ["O", 0.4598, 0.9739, 0.6624], ["Ta", 0.7275, 0.9791, 0.761], ["O", 0.6976, 0.8646, 0.9585], ["O", 0.1837, 0.3807, 0.6684], ["O", 0.6335, 0.7781, 0.7602], ["O", 0.7053, 0.3586, 0.9591], ["O", 0.794, 0.1702, 0.6633], ["N", 0.563, 0.5119, 0.7772], ["O", 0.5216, 0.8766, 0.9076], ["O", 0.9991, 0.8648, 0.9111], ["N", 0.8699, 0.6658, 0.6632], ["O", 0.1969, 0.645, 0.9063], ["Ta", 0.8701, 0.3676, 0.7619], ["O", 0.9095, 0.997, 0.7473], ["O", 0.9705, 0.4736, 0.6627], ["O", 0.5311, 0.9965, 0.9609], ["O", 0.5498, 0.1156, 0.7064], ["O", 0.1784, 0.873, 0.6648], ["O", 0.8885, 0.1862, 0.8572], ["O", 0.0748, 0.0157, 0.7928], ["O", 0.2269, 0.7871, 0.7879], ["Ta", 0.0872, 0.0377, 0.7482], ["N", 0.3426, 0.826, 0.8556], ["O", 0.3006, 0.6347, 0.9607], ["O", 0.6879, 0.7109, 0.8173], ["O", 0.4286, 0.55, 0.8372], ["O", 0.0329, 0.0354, 0.8578], ["O", 0.1848, 0.2337, 0.7464], ["O", 0.9678, 0.963, 0.6623], ["O", 0.8152, 0.171, 0.9599], ["O", 0.4397, 0.4971, 0.7191], ["O", 0.8099, 0.6731, 0.9591], ["Hf", 0.6837, 0.6374, 0.7393], ["O", 0.3373, 0.2627, 0.7946], ["O", 0.0058, 0.3341, 0.9129], ["Ta", 0.0995, 0.85, 0.8011], ["Ta", 0.9726, 0.8308, 0.6868], ["O", 0.708, 0.1666, 0.9109], ["O", 0.8298, 0.7896, 0.7137], ["O", 0.4703, 0.483, 0.6655], ["O", 0.3106, 0.1608, 0.9591], ["Hf", 0.007, 0.1596, 0.8879], ["Ta", 0.3156, 0.5321, 0.6902], ["O", 0.1938, 0.3533, 0.9601], ["O", 0.5823, 0.0195, 0.7622], ["O", 0.4825, 0.3796, 0.9059]]}, "structure_after_r2scan": {"lattice_angstrom": [[9.567, 5.524, 0.0], [-9.567, 5.524, 0.0], [0.0, 0.0, 44.958]], "sites_fractional": [["Ga", 0.9982, 0.4984, 0.622], ["Ga", 0.1681, 0.8372, 0.6234], ["Ga", 0.9985, 0.9997, 0.6235], ["Ga", 0.1664, 0.3368, 0.6256], ["Ga", 0.3377, 0.669, 0.6224], ["Ga", 0.3391, 0.1712, 0.6266], ["Ga", 0.4975, 0.5008, 0.6241], ["Ga", 0.6653, 0.8363, 0.624], ["Ga", 0.4939, 0.9967, 0.6215], ["Ga", 0.6664, 0.337, 0.6249], ["Ga", 0.8357, 0.6669, 0.6242], ["Ga", 0.8313, 0.1681, 0.6237], ["N", 0.1677, 0.6687, 0.6107], ["N", 0.3316, 0.0038, 0.6091], ["N", 0.1694, 0.1698, 0.6122], ["N", 0.3316, 0.4989, 0.609], ["N", 0.5003, 0.8348, 0.608], ["N", 0.501, 0.3364, 0.6099], ["N", 0.6667, 0.6686, 0.6112], ["N", 0.8335, 0.0024, 0.6097], ["N", 0.6629, 0.1682, 0.6102], ["N", 0.8318, 0.4991, 0.6087], ["N", 0.0016, 0.8346, 0.6089], ["N", 0.9998, 0.3313, 0.6097], ["Ga", 0.1669, 0.6673, 0.5665], ["Ga", 0.3328, 0.0011, 0.5661], ["Ga", 0.1678, 0.1676, 0.5676], ["Ga", 0.333, 0.4992, 0.5662], ["Ga", 0.5004, 0.8335, 0.5655], ["Ga", 0.5002, 0.3335, 0.5667], ["Ga", 0.6667, 0.6669, 0.567], ["Ga", 0.8333, 0.0003, 0.5664], ["Ga", 0.6663, 0.1677, 0.5665], ["Ga", 0.8324, 0.4997, 0.566], ["Ga", 0.0001, 0.8333, 0.5661], ["Ga", 0.0004, 0.3326, 0.5663], ["N", 0.0, 0.5, 0.5521], ["N", 0.1667, 0.8333, 0.5521], ["N", 0.0, 0.0, 0.5521], ["N", 0.1667, 0.3333, 0.5521], ["N", 0.3333, 0.6667, 0.5521], ["N", 0.3333, 0.1667, 0.5521], ["N", 0.5, 0.5, 0.5521], ["N", 0.6667, 0.8333, 0.5521], ["N", 0.5, 0.0, 0.5521], ["N", 0.6667, 0.3333, 0.5521], ["N", 0.8333, 0.6667, 0.5521], ["N", 0.8333, 0.1667, 0.5521], ["Ga", 0.0, 0.5, 0.5085], ["Ga", 0.1667, 0.8333, 0.5085], ["Ga", 0.0, 0.0, 0.5085], ["Ga", 0.1667, 0.3333, 0.5085], ["Ga", 0.3333, 0.6667, 0.5085], ["Ga", 0.3333, 0.1667, 0.5085], ["Ga", 0.5, 0.5, 0.5085], ["Ga", 0.6667, 0.8333, 0.5085], ["Ga", 0.5, 0.0, 0.5085], ["Ga", 0.6667, 0.3333, 0.5085], ["Ga", 0.8333, 0.6667, 0.5085], ["Ga", 0.8333, 0.1667, 0.5085], ["N", 0.1667, 0.6667, 0.4943], ["N", 0.3333, 1.0, 0.4943], ["N", 0.1667, 0.1667, 0.4943], ["N", 0.3333, 0.5, 0.4943], ["N", 0.5, 0.8333, 0.4943], ["N", 0.5, 0.3333, 0.4943], ["N", 0.6667, 0.6667, 0.4943], ["N", 0.8333, 1.0, 0.4943], ["N", 0.6667, 0.1667, 0.4943], ["N", 0.8333, 0.5, 0.4943], ["N", 0.0, 0.8333, 0.4943], ["N", 1.0, 0.3333, 0.4943], ["Ga", 0.1667, 0.6667, 0.4508], ["Ga", 0.3333, 1.0, 0.4508], ["Ga", 0.1667, 0.1667, 0.4508], ["Ga", 0.3333, 0.5, 0.4508], ["Ga", 0.5, 0.8333, 0.4508], ["Ga", 0.5, 0.3333, 0.4508], ["Ga", 0.6667, 0.6667, 0.4508], ["Ga", 0.8333, 1.0, 0.4508], ["Ga", 0.6667, 0.1667, 0.4508], ["Ga", 0.8333, 0.5, 0.4508], ["Ga", 0.0, 0.8333, 0.4508], ["Ga", 1.0, 0.3333, 0.4508], ["N", 0.0, 0.5, 0.4365], ["N", 0.1667, 0.8333, 0.4365], ["N", 0.0, 0.0, 0.4365], ["N", 0.1667, 0.3333, 0.4365], ["N", 0.3333, 0.6667, 0.4365], ["N", 0.3333, 0.1667, 0.4365], ["N", 0.5, 0.5, 0.4365], ["N", 0.6667, 0.8333, 0.4365], ["N", 0.5, 0.0, 0.4365], ["N", 0.6667, 0.3333, 0.4365], ["N", 0.8333, 0.6667, 0.4365], ["N", 0.8333, 0.1667, 0.4365], ["Ga", 0.0, 0.5, 0.393], ["Ga", 0.1667, 0.8333, 0.393], ["Ga", 0.0, 0.0, 0.393], ["Ga", 0.1667, 0.3333, 0.393], ["Ga", 0.3333, 0.6667, 0.393], ["Ga", 0.3333, 0.1667, 0.393], ["Ga", 0.5, 0.5, 0.393], ["Ga", 0.6667, 0.8333, 0.393], ["Ga", 0.5, 0.0, 0.393], ["Ga", 0.6667, 0.3333, 0.393], ["Ga", 0.8333, 0.6667, 0.393], ["Ga", 0.8333, 0.1667, 0.393], ["N", 0.1667, 0.6667, 0.3788], ["N", 0.3333, 1.0, 0.3788], ["N", 0.1667, 0.1667, 0.3788], ["N", 0.3333, 0.5, 0.3788], ["N", 0.5, 0.8333, 0.3788], ["N", 0.5, 0.3333, 0.3788], ["N", 0.6667, 0.6667, 0.3788], ["N", 0.8333, 1.0, 0.3788], ["N", 0.6667, 0.1667, 0.3788], ["N", 0.8333, 0.5, 0.3788], ["N", 0.0, 0.8333, 0.3788], ["N", 1.0, 0.3333, 0.3788], ["H", 0.3333, 1.0, 0.3561], ["H", 0.1667, 0.1667, 0.3561], ["H", 0.3333, 0.5, 0.3561], ["H", 0.5, 0.8333, 0.3561], ["H", 0.6667, 0.6667, 0.3561], ["H", 0.6667, 0.1667, 0.3561], ["H", 0.8333, 0.5, 0.3561], ["H", 0.0, 0.8333, 0.3561], ["H", 1.0, 0.3333, 0.3561], ["Ga", 0.001, 0.4985, 0.9994], ["Ga", 0.1666, 0.8336, 1.0], ["Ga", 0.9996, 0.9966, 1.0], ["Ga", 0.1687, 0.3332, 0.0015], ["Ga", 0.332, 0.6629, 0.0004], ["Ga", 0.3339, 0.1633, 0.0007], ["Ga", 0.5007, 0.4966, 0.0008], ["Ga", 0.6677, 0.8331, 0.0], ["Ga", 0.5018, 0.9987, 0.0008], ["Ga", 0.6688, 0.3321, 0.0], ["Ga", 0.8329, 0.667, 0.0], ["Ga", 0.8327, 0.1658, 0.0003], ["N", 0.1655, 0.666, 0.0137], ["N", 0.3353, 0.9984, 0.0143], ["N", 0.1664, 0.1642, 0.0142], ["N", 0.3351, 0.499, 0.0153], ["N", 0.4995, 0.8295, 0.014], ["N", 0.5014, 0.3283, 0.0148], ["N", 0.6661, 0.6666, 0.0144], ["N", 0.8345, 0.0, 0.0142], ["N", 0.6673, 0.1664, 0.0149], ["N", 0.836, 0.5012, 0.0137], ["N", 0.9993, 0.8308, 0.0148], ["N", 0.0008, 0.3323, 0.0142], ["Ga", 0.1662, 0.6666, 0.0574], ["Ga", 0.3337, 1.0, 0.0577], ["Ga", 0.1664, 0.1662, 0.0577], ["Ga", 0.3339, 0.5002, 0.0581], ["Ga", 0.5, 0.8326, 0.0576], ["Ga", 0.5004, 0.3324, 0.0578], ["Ga", 0.6666, 0.6669, 0.0577], ["Ga", 0.8337, 0.0002, 0.0576], ["Ga", 0.6667, 0.167, 0.0579], ["Ga", 0.8339, 0.5005, 0.0574], ["Ga", 0.9997, 0.8328, 0.0577], ["Ga", 0.9999, 0.3332, 0.0577], ["N", 0.0, 0.5, 0.072], ["N", 0.1667, 0.8333, 0.072], ["N", 0.0, 0.0, 0.072], ["N", 0.1667, 0.3333, 0.072], ["N", 0.3333, 0.6667, 0.072], ["N", 0.3333, 0.1667, 0.072], ["N", 0.5, 0.5, 0.072], ["N", 0.6667, 0.8333, 0.072], ["N", 0.5, 0.0, 0.072], ["N", 0.6667, 0.3333, 0.072], ["N", 0.8333, 0.6667, 0.072], ["N", 0.8333, 0.1667, 0.072], ["Ga", 0.0, 0.5, 0.1155], ["Ga", 0.1667, 0.8333, 0.1155], ["Ga", 0.0, 0.0, 0.1155], ["Ga", 0.1667, 0.3333, 0.1155], ["Ga", 0.3333, 0.6667, 0.1155], ["Ga", 0.3333, 0.1667, 0.1155], ["Ga", 0.5, 0.5, 0.1155], ["Ga", 0.6667, 0.8333, 0.1155], ["Ga", 0.5, 0.0, 0.1155], ["Ga", 0.6667, 0.3333, 0.1155], ["Ga", 0.8333, 0.6667, 0.1155], ["Ga", 0.8333, 0.1667, 0.1155], ["N", 0.1667, 0.6667, 0.1298], ["N", 0.3333, 1.0, 0.1298], ["N", 0.1667, 0.1667, 0.1298], ["N", 0.3333, 0.5, 0.1298], ["N", 0.5, 0.8333, 0.1298], ["N", 0.5, 0.3333, 0.1298], ["N", 0.6667, 0.6667, 0.1298], ["N", 0.8333, 1.0, 0.1298], ["N", 0.6667, 0.1667, 0.1298], ["N", 0.8333, 0.5, 0.1298], ["N", 0.0, 0.8333, 0.1298], ["N", 1.0, 0.3333, 0.1298], ["Ga", 0.1667, 0.6667, 0.1733], ["Ga", 0.3333, 1.0, 0.1733], ["Ga", 0.1667, 0.1667, 0.1733], ["Ga", 0.3333, 0.5, 0.1733], ["Ga", 0.5, 0.8333, 0.1733], ["Ga", 0.5, 0.3333, 0.1733], ["Ga", 0.6667, 0.6667, 0.1733], ["Ga", 0.8333, 1.0, 0.1733], ["Ga", 0.6667, 0.1667, 0.1733], ["Ga", 0.8333, 0.5, 0.1733], ["Ga", 0.0, 0.8333, 0.1733], ["Ga", 1.0, 0.3333, 0.1733], ["N", 0.0, 0.5, 0.1875], ["N", 0.1667, 0.8333, 0.1875], ["N", 0.0, 0.0, 0.1875], ["N", 0.1667, 0.3333, 0.1875], ["N", 0.3333, 0.6667, 0.1875], ["N", 0.3333, 0.1667, 0.1875], ["N", 0.5, 0.5, 0.1875], ["N", 0.6667, 0.8333, 0.1875], ["N", 0.5, 0.0, 0.1875], ["N", 0.6667, 0.3333, 0.1875], ["N", 0.8333, 0.6667, 0.1875], ["N", 0.8333, 0.1667, 0.1875], ["Ga", 0.0, 0.5, 0.2311], ["Ga", 0.1667, 0.8333, 0.2311], ["Ga", 0.0, 0.0, 0.2311], ["Ga", 0.1667, 0.3333, 0.2311], ["Ga", 0.3333, 0.6667, 0.2311], ["Ga", 0.3333, 0.1667, 0.2311], ["Ga", 0.5, 0.5, 0.2311], ["Ga", 0.6667, 0.8333, 0.2311], ["Ga", 0.5, 0.0, 0.2311], ["Ga", 0.6667, 0.3333, 0.2311], ["Ga", 0.8333, 0.6667, 0.2311], ["Ga", 0.8333, 0.1667, 0.2311], ["N", 0.1667, 0.6667, 0.2453], ["N", 0.3333, 1.0, 0.2453], ["N", 0.1667, 0.1667, 0.2453], ["N", 0.3333, 0.5, 0.2453], ["N", 0.5, 0.8333, 0.2453], ["N", 0.5, 0.3333, 0.2453], ["N", 0.6667, 0.6667, 0.2453], ["N", 0.8333, 1.0, 0.2453], ["N", 0.6667, 0.1667, 0.2453], ["N", 0.8333, 0.5, 0.2453], ["N", 0.0, 0.8333, 0.2453], ["N", 1.0, 0.3333, 0.2453], ["H", 0.3333, 1.0, 0.268], ["H", 0.1667, 0.1667, 0.268], ["H", 0.3333, 0.5, 0.268], ["H", 0.5, 0.8333, 0.268], ["H", 0.6667, 0.6667, 0.268], ["H", 0.6667, 0.1667, 0.268], ["H", 0.8333, 0.5, 0.268], ["H", 0.0, 0.8333, 0.268], ["H", 1.0, 0.3333, 0.268], ["O", 0.8407, 0.3851, 0.7206], ["Ta", 0.3338, 0.8221, 0.893], ["Ta", 0.16, 0.1217, 0.8321], ["O", 0.6249, 0.3735, 0.8272], ["Ta", 0.8972, 0.2024, 0.8153], ["O", 0.7137, 0.987, 0.72], ["O", 0.544, 0.0871, 0.8319], ["O", 0.0889, 0.833, 0.7596], ["N", 0.451, 0.2458, 0.73], ["Ta", 0.8313, 0.3281, 0.9308], ["N", 0.2398, 0.9826, 0.8284], ["O", 0.7998, 0.453, 0.9091], ["O", 0.0693, 0.218, 0.8098], ["O", 0.5036, 0.7781, 0.805], ["O", 0.1656, 0.1548, 0.9145], ["Ta", 0.1729, 0.501, 0.9333], ["O", 0.0606, 0.521, 0.7603], ["Ta", 0.5063, 0.3566, 0.6923], ["O", 0.8402, 0.5672, 0.7681], ["O", 0.6721, 0.3717, 0.6664], ["N", 0.3841, 0.1856, 0.6686], ["Ta", 0.3434, 0.0129, 0.6906], ["O", 0.2942, 0.4506, 0.9102], ["Ta", 0.5161, 0.1251, 0.7499], ["O", 0.773, 0.0131, 0.8044], ["O", 0.1637, 0.9966, 0.7108], ["O", 0.9931, 0.9678, 0.9595], ["O", 0.3514, 0.5018, 0.7755], ["O", 0.6877, 0.5144, 0.7098], ["Hf", 0.3658, 0.3951, 0.87], ["O", 0.9466, 0.6773, 0.8204], ["Ta", 0.4544, 0.1892, 0.8228], ["O", 0.3318, 0.9087, 0.7267], ["O", 0.1663, 0.2896, 0.8614], ["O", 0.869, 0.2042, 0.765], ["O", 0.2812, 0.9586, 0.9041], ["Hf", 0.4196, 0.896, 0.8137], ["O", 0.3687, 0.6622, 0.6621], ["O", 0.4011, 0.0621, 0.7841], ["O", 0.6643, 0.2747, 0.7677], ["O", 0.0033, 0.4704, 0.9577], ["Ta", 0.8327, 0.8313, 0.9314], ["Ta", 0.6519, 0.0132, 0.6839], ["N", 0.3507, 0.2186, 0.8534], ["Ta", 0.163, 0.9824, 0.9315], ["O", 0.8804, 0.3667, 0.8072], ["Ta", 0.7527, 0.541, 0.8078], ["Ta", 0.8656, 0.5055, 0.688], ["O", 0.255, 0.6005, 0.7169], ["O", 0.0263, 0.6674, 0.7092], ["O", 0.7004, 0.6756, 0.9099], ["O", 0.6518, 0.8662, 0.6636], ["Ta", 0.5128, 0.6161, 0.8004], ["O", 0.829, 0.992, 0.9123], ["Ta", 0.6564, 0.9977, 0.934], ["Hf", 0.6644, 0.4994, 0.9309], ["N", 0.4932, 0.4575, 0.9603], ["Ta", 0.336, 0.328, 0.9382], ["O", 0.1727, 0.8632, 0.96], ["Ta", 0.3822, 0.3564, 0.7599], ["Hf", 0.1763, 0.7052, 0.741], ["O", 0.465, 0.9675, 0.6627], ["Ta", 0.7272, 0.9623, 0.7631], ["O", 0.6928, 0.8608, 0.9584], ["O", 0.1751, 0.37, 0.6669], ["O", 0.6622, 0.7651, 0.7621], ["O", 0.7013, 0.3551, 0.9592], ["O", 0.7959, 0.1597, 0.6643], ["N", 0.5829, 0.4964, 0.7756], ["O", 0.5163, 0.8718, 0.9073], ["O", 0.994, 0.8568, 0.911], ["N", 0.8723, 0.6697, 0.6649], ["O", 0.194, 0.6379, 0.9056], ["Ta", 0.8766, 0.3748, 0.7626], ["O", 0.9149, 0.0129, 0.7507], ["O", 0.9697, 0.4686, 0.662], ["O", 0.5258, 0.9926, 0.9607], ["O", 0.5544, 0.1015, 0.707], ["O", 0.187, 0.8737, 0.6653], ["O", 0.8828, 0.1851, 0.8564], ["O", 0.0681, 0.9895, 0.7941], ["O", 0.238, 0.7726, 0.7892], ["Ta", 0.0744, 0.0044, 0.7494], ["N", 0.3419, 0.8076, 0.8537], ["O", 0.2976, 0.6306, 0.9604], ["O", 0.7025, 0.6706, 0.8183], ["O", 0.4385, 0.5268, 0.8367], ["O", 0.0189, 0.0234, 0.8591], ["O", 0.1962, 0.1968, 0.7495], ["O", 0.983, 0.9668, 0.6637], ["O", 0.8109, 0.1669, 0.9597], ["O", 0.4049, 0.4449, 0.7171], ["O", 0.8063, 0.6698, 0.959], ["Hf", 0.735, 0.6367, 0.7442], ["O", 0.3493, 0.2551, 0.7962], ["O", 0.9998, 0.3301, 0.9129], ["Ta", 0.1102, 0.8338, 0.8035], ["Ta", 0.9974, 0.8354, 0.6865], ["O", 0.7024, 0.1622, 0.9108], ["O", 0.8947, 0.8114, 0.7224], ["O", 0.469, 0.4797, 0.6654], ["O", 0.3074, 0.1549, 0.9588], ["Hf", 0.9978, 0.1576, 0.8875], ["Ta", 0.3129, 0.5166, 0.6884], ["O", 0.1896, 0.3484, 0.9601], ["O", 0.568, 0.9846, 0.765], ["O", 0.4779, 0.3733, 0.9063]]}, "definitions": "The barrier for holes is the channel's valence edge less the insulator's, and that for electrons is the insulator's conduction edge less the channel's. By our own rule, the glass's valence edge passes over one filled level for every 20 anions, which in oxides usually puts it 0.2 to 0.7 eV under the highest, and with nitrogen can put it further. Its conduction edge passes over up to as many empty levels that are spread over fewer than ten atoms.", "run_times": ["r²SCAN and HSE06 on the channel's crystal (4 atoms): 11 s on 16 vCPUs (Intel Xeon).", "melt, quench and vibrations of the glass with PET-MAD, 6 runs (99 atoms): 874 to 940 s each on 4 vCPUs (Intel Xeon).", "r²SCAN relaxation of the glass in the DFT code, 6 runs (99 atoms): 133 to 1,050 s each on 16 vCPUs (AMD EPYC, Intel Xeon).", "levels of the glass in the DFT code, once with HSE06 and twice with dielectric-dependent PBE0, 6 runs (99 atoms): 275 to 479 s each on 16 vCPUs (AMD EPYC, Intel Xeon).", "melt and quench of the insulator on the channel with PET-MAD, 10 runs (275 atoms): 544 to 1,701 s each on 16 vCPUs (AMD EPYC, Intel Xeon).", "r²SCAN relaxation of the stack in the DFT code, 10 runs (365 atoms): 399 to 1,304 s each on 16 vCPUs (Intel Xeon)."]}